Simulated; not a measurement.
{"material": "amorphous SiO₂/largely crystalline HfO₂ with an oxide layer of 50% P and 50% Y", "family": "dipole layers between amorphous silica and largely crystalline hafnia", "design": {"dopant": "P", "codopant": "Y", "share": 50}, "added_cations_1e14_per_cm2": {"P": 3.63, "Y": 3.63}, "method": "Learned potentials made this structure. NEP89 quenched the two films, and PET-MAD relaxed them, and then, with every mass set to 25 u, melted the middle of the stack at 5000 K, held it at 3200 K for 4.5 ps, cooled it to 1400 K in 9 ps and then to 100 K, and relaxed it. r²SCAN at 500 eV (PAW, Γ point, dipole correction) then relaxed it for up to 12 steps, towards 0.12 eV/Å. Atoms tagged 0 stayed where the potentials put them, and those tagged 2 moved as one body. A threshold shift is the vacuum step of a blank, which is the same stack with a layer of HfO₂, less this stack's. In trials with P alone, no chain of bonds joined the silica to the hafnia in 3 of 16 cells. The shift of such a cell is that of two separate faces with the oxide between them, and not of a bonded gate stack.", "check_against_measurements": "This method missed its check: for six elements, differences between mean shifts were 0.32 V off, where 0.25 was allowed and predicting no change gives 0.44. That supports a large change's direction, and not its size. The other quantities are unchecked. No measured shift was compared for P. Measured with Y alone, in other stacks: −0.14 V for 0.1 nm of its oxide, and −0.22 V for 0.7 nm (Zheng et al., IEEE Transactions on Electron Devices, 2022).", "limits": "There is no silicon channel, gate metal or fixed charge, and the layer was put at the interface by hand. The potentials have no explicit long-range electrostatics. PET-MAD's energies favour large dipoles more than r²SCAN's do, so it probably exaggerates differences between layers. The slab's free faces can set its gap.", "note": "This is one small glass. Its step scatters by about 0.8 V from glass to glass, so only the mean of many is a prediction. A state's shares are as the DFT code divides it among the atoms, and another division would give other shares.", "caution": "Some of these results are doubtful; see the notes after them.", "zero_of_the_shifts": "The blank only adds HfO₂ to HfO₂, which should shift nothing, yet its vacuum step lies 0.26 ± 0.05 V from that of the stack with no layer, for an unknown cause. So the zero of these shifts is unsure by about that much, and those from the blank were mostly more negative than the measured ones.", "threshold_shift_of_all_cells_V": {"mean": -0.352, "standard_error": 0.103, "cells": 126, "mean_from_the_stack_with_no_layer": -0.091}, "r2SCAN": {"vacuum_step_hafnia_less_silica_eV": -1.781, "slab_gap_eV": 3.851, "highest_filled_state_shares": {"O": 0.95, "Si": 0.02, "Hf": 0.01, "P": 0.0, "Y": 0.02}, "lowest_empty_state_shares": {"O": 0.38, "Si": 0.0, "Hf": 0.61, "P": 0.0, "Y": 0.0}, "threshold_shift_V": -0.142, "largest_force_left_eV_per_angstrom": 0.199, "dopants": {"P": {"effective_coordination_number": 3.96, "oxygen_bond_angstrom": 1.539, "share_of_its_oxygens_on_Si": 0.25, "share_of_its_oxygens_on_Hf": 0.38}, "Y": {"effective_coordination_number": 5.75, "oxygen_bond_angstrom": 2.284, "share_of_its_oxygens_on_Si": 0.25, "share_of_its_oxygens_on_Hf": 0.45}}, "Si_O_Si_bridges": 42, "oxygens_on_one_Si": 11, "O_O_bonds": 0}, "structure_from_the_learned_potentials": {"cell_angstrom": [10.5, 10.5, 30.0], "elements": "O O O O O Si O Si O O O O Si O Si O Si O Si O O O O Si O Si Si Si O Si O O O Si O Si Si O Si Si O O Si O O Si O Si O O O O O O O Si Si O O O O Si O O O O O O Si O O Si O O O O Hf O Hf Hf Hf Hf O O O O O O O Hf O O O O O O Hf O Hf Hf O O O O O O Hf O O O O Hf O Hf O O O Hf O Hf O O O O Hf O O O O O Hf Hf Hf O O Hf Hf O O Hf O Hf Hf Hf O O O O P Y O O O P Y Y O Y O O O P O P O O O O", "tags": "111010001010100110011111111010010001111111010010001100111010000001000010112111222221212221211121221211112122112121212222221122122212111112112112111111111111111111111111", "positions_angstrom": [[4.146, 2.015, 10.318], [2.301, 7.871, 10.275], [6.041, 3.345, 11.636], [7.817, 4.798, 8.241], [1.293, 1.09, 13.665], [1.522, 1.25, 6.49], [5.402, 3.393, 7.984], [4.64, 0.647, 6.622], [8.384, 8.254, 14.968], [2.52, 8.545, 5.67], [4.265, 4.566, 10.04], [1.077, 5.396, 6.971], [4.429, 0.558, 9.723], [9.558, 6.74, 8.202], [8.636, 4.002, 7.085], [9.189, 1.095, 9.399], [1.309, 7.861, 11.579], [3.071, 0.876, 6.376], [10.462, 2.067, 8.844], [5.451, 1.185, 15.858], [1.31, 9.243, 12.428], [7.841, 6.939, 10.046], [4.993, 0.959, 13.285], [10.085, 3.852, 11.088], [10.114, 0.633, 11.708], [8.686, 7.875, 11.075], [7.276, 7.952, 13.742], [1.106, 8.886, 6.388], [8.654, 3.094, 11.377], [4.436, 5.568, 5.989], [0.708, 10.421, 5.928], [0.497, 2.861, 10.137], [4.964, 9.688, 5.988], [10.241, 6.297, 6.783], [1.336, 2.779, 5.885], [5.964, 0.075, 12.355], [4.47, 3.381, 11.151], [7.398, 1.069, 11.915], [4.207, 1.013, 14.819], [8.8, 0.457, 10.839], [3.558, 6.956, 14.413], [9.643, 5.084, 10.16], [2.011, 4.146, 6.517], [8.307, 9.432, 10.723], [1.316, 8.785, 8.014], [4.153, 4.334, 8.469], [3.438, 10.141, 15.092], [5.995, 3.208, 6.46], [0.04, 7.7, 6.005], [4.352, 5.691, 7.61], [10.294, 7.678, 11.021], [8.208, 7.445, 12.536], [7.597, 3.036, 6.354], [9.241, 5.176, 6.116], [3.066, 10.203, 9.575], [0.436, 0.005, 12.961], [7.383, 2.791, 12.273], [9.753, 3.099, 7.826], [6.559, 9.325, 13.163], [5.626, 4.54, 5.595], [3.855, 8.33, 7.909], [4.02, 8.399, 6.279], [4.667, 7.1, 5.543], [5.421, 1.825, 5.856], [1.115, 1.322, 8.035], [5.378, 10.311, 10.861], [2.792, 3.655, 7.87], [5.012, 0.698, 8.206], [2.661, 8.774, 8.932], [3.067, 4.83, 5.475], [3.51, 3.607, 12.349], [8.626, 5.834, 9.171], [3.54, 7.536, 17.069], [5.86, 0.412, 20.942], [2.273, 2.092, 24.524], [7.547, 0.477, 18.488], [7.48, 6.971, 19.364], [6.477, 6.338, 17.65], [7.523, 8.49, 24.096], [2.271, 5.903, 23.001], [0.522, 8.491, 24.099], [0.523, 3.239, 24.099], [7.523, 7.016, 22.708], [9.375, 2.906, 19.936], [0.522, 9.741, 22.514], [6.94, 3.125, 18.927], [0.523, 1.768, 22.709], [5.773, 7.344, 24.523], [0.523, 4.491, 22.516], [5.746, 4.551, 18.037], [9.27, 9.784, 24.47], [1.138, 7.365, 15.043], [1.434, 2.873, 19.669], [9.137, 7.112, 18.221], [9.271, 2.092, 24.522], [9.036, 5.529, 20.584], [4.023, 8.489, 24.1], [7.521, 1.767, 22.708], [6.333, 10.375, 16.961], [5.772, 5.903, 23.001], [5.985, 8.617, 16.383], [1.19, 6.227, 20.115], [3.93, 4.96, 18.72], [10.134, 1.325, 17.918], [2.272, 7.343, 24.525], [8.752, 5.104, 15.066], [5.771, 0.654, 22.998], [9.272, 7.342, 24.524], [8.697, 8.366, 20.351], [1.919, 5.056, 14.716], [4.02, 4.489, 22.518], [0.35, 1.156, 19.671], [7.522, 9.74, 22.513], [5.092, 6.883, 15.896], [4.02, 9.739, 22.515], [6.206, 8.534, 19.789], [2.27, 9.784, 24.473], [2.271, 0.654, 22.999], [0.522, 7.017, 22.71], [9.272, 0.655, 22.998], [5.772, 2.094, 24.523], [5.771, 4.535, 24.475], [9.263, 2.692, 15.658], [9.244, 0.608, 20.909], [7.522, 3.239, 24.099], [4.022, 1.767, 22.71], [9.452, 4.37, 17.894], [4.022, 7.016, 22.712], [7.52, 4.49, 22.516], [2.269, 4.534, 24.476], [0.06, 7.919, 19.584], [9.272, 5.904, 23.0], [7.618, 10.11, 20.318], [3.373, 7.891, 20.021], [4.724, 4.868, 16.28], [4.438, 9.459, 20.356], [7.799, 3.932, 20.572], [9.272, 4.533, 24.472], [4.619, 10.356, 18.385], [0.31, 4.447, 19.455], [5.773, 9.785, 24.472], [2.754, 6.584, 18.656], [8.622, 2.532, 17.726], [4.022, 3.239, 24.1], [3.295, 2.354, 15.065], [2.283, 0.604, 17.706], [0.283, 4.172, 12.438], [3.126, 0.637, 20.073], [2.124, 6.514, 14.219], [2.955, 3.712, 16.805], [7.542, 3.188, 13.84], [1.763, 6.693, 12.676], [6.263, 6.87, 14.259], [3.481, 0.953, 18.573], [2.04, 9.162, 16.392], [10.203, 6.16, 16.568], [8.072, 0.071, 15.789], [1.845, 3.148, 13.465], [4.036, 2.326, 18.238], [0.747, 9.704, 19.681], [1.11, 7.666, 17.878], [9.129, 9.605, 15.287], [1.403, 5.038, 17.7], [8.204, 3.705, 15.206], [7.161, 3.574, 16.368], [9.64, 10.03, 13.879], [6.422, 5.386, 20.106], [10.269, 9.37, 16.218]]}, "structure_after_r2SCAN": {"cell_angstrom": [10.5, 10.5, 30.0], "elements": "O O O O O Si O Si O O O O Si O Si O Si O Si O O O O Si O Si Si Si O Si O O O Si O Si Si O Si Si O O Si O O Si O Si O O O O O O O Si Si O O O O Si O O O O O O Si O O Si O O O O Hf O Hf Hf Hf Hf O O O O O O O Hf O O O O O O Hf O Hf Hf O O O O O O Hf O O O O Hf O Hf O O O Hf O Hf O O O O Hf O O O O O Hf Hf Hf O O Hf Hf O O Hf O Hf Hf Hf O O O O P Y O O O P Y Y O Y O O O P O P O O O O", "tags": "111010001010100110011111111010010001111111010010001100111010000001000010112111222221212221211121221211112122112121212222221122122212111112112112111111111111111111111111", "positions_angstrom": [[4.106, 1.999, 10.322], [2.365, 7.8, 10.2], [6.004, 3.318, 11.591], [7.817, 4.798, 8.241], [1.412, 1.132, 13.516], [1.522, 1.25, 6.49], [5.402, 3.393, 7.984], [4.64, 0.647, 6.622], [8.505, 8.282, 14.887], [2.52, 8.545, 5.67], [4.24, 4.561, 10.039], [1.077, 5.396, 6.971], [4.415, 0.553, 9.716], [9.558, 6.74, 8.202], [8.636, 4.002, 7.085], [9.2, 1.077, 9.345], [1.367, 7.884, 11.476], [3.071, 0.876, 6.376], [10.462, 2.067, 8.844], [5.525, 1.148, 15.764], [1.441, 9.314, 12.219], [7.848, 6.95, 10.033], [5.033, 0.949, 13.22], [10.066, 3.841, 11.049], [10.135, 0.662, 11.645], [8.744, 7.892, 11.013], [7.381, 7.957, 13.682], [1.106, 8.886, 6.388], [8.604, 3.082, 11.166], [4.436, 5.568, 5.989], [0.708, 10.421, 5.928], [0.51, 2.873, 10.117], [4.964, 9.688, 5.988], [10.241, 6.297, 6.783], [1.336, 2.779, 5.885], [6.001, 0.055, 12.298], [4.422, 3.371, 11.144], [7.423, 1.059, 11.841], [4.252, 1.012, 14.743], [8.822, 0.456, 10.787], [3.714, 6.761, 14.282], [9.67, 5.118, 10.162], [2.011, 4.146, 6.517], [8.334, 9.436, 10.669], [1.316, 8.785, 8.014], [4.153, 4.334, 8.469], [3.464, 10.157, 15.025], [5.995, 3.208, 6.46], [0.04, 7.7, 6.005], [4.352, 5.691, 7.61], [10.35, 7.715, 10.93], [8.334, 7.472, 12.492], [7.597, 3.036, 6.354], [9.241, 5.176, 6.116], [3.05, 10.202, 9.58], [0.568, 0.036, 12.818], [7.386, 2.785, 12.128], [9.753, 3.099, 7.826], [6.624, 9.318, 13.109], [5.626, 4.54, 5.595], [3.855, 8.33, 7.909], [4.02, 8.399, 6.279], [4.667, 7.1, 5.543], [5.421, 1.825, 5.856], [1.115, 1.322, 8.035], [5.401, 10.297, 10.812], [2.792, 3.655, 7.87], [5.012, 0.698, 8.206], [2.661, 8.774, 8.932], [3.067, 4.83, 5.475], [3.467, 3.618, 12.347], [8.626, 5.834, 9.171], [3.796, 7.61, 16.903], [6.288, 0.348, 20.636], [2.764, 2.018, 24.199], [7.892, 0.456, 18.189], [7.807, 6.886, 19.087], [6.664, 6.236, 17.487], [8.014, 8.415, 23.772], [2.762, 5.829, 22.677], [1.014, 8.416, 23.775], [1.014, 3.165, 23.774], [8.014, 6.942, 22.384], [9.877, 2.829, 19.818], [1.013, 9.667, 22.19], [7.342, 3.097, 18.694], [1.014, 1.694, 22.384], [6.265, 7.27, 24.198], [1.014, 4.417, 22.192], [5.909, 4.465, 18.024], [9.762, 9.709, 24.146], [1.385, 7.638, 14.868], [1.894, 2.888, 19.212], [9.423, 7.015, 17.921], [9.763, 2.018, 24.198], [9.455, 5.486, 20.304], [4.514, 8.415, 23.775], [8.013, 1.692, 22.384], [6.544, 10.336, 16.737], [6.263, 5.829, 22.676], [6.176, 8.577, 16.218], [1.494, 6.236, 19.818], [4.187, 4.941, 18.856], [10.535, 1.408, 17.573], [2.763, 7.268, 24.2], [8.879, 5.151, 14.867], [6.263, 0.58, 22.674], [9.764, 7.268, 24.2], [9.055, 8.306, 20.022], [1.721, 5.249, 14.613], [4.512, 4.415, 22.193], [0.784, 1.142, 19.298], [8.013, 9.666, 22.188], [5.262, 6.77, 15.795], [4.512, 9.665, 22.191], [6.571, 8.465, 19.52], [2.761, 9.71, 24.148], [2.763, 0.58, 22.675], [1.014, 6.943, 22.385], [9.764, 0.58, 22.673], [6.264, 2.019, 24.199], [6.263, 4.461, 24.15], [9.52, 2.758, 15.341], [9.731, 0.473, 20.554], [8.014, 3.164, 23.775], [4.514, 1.693, 22.385], [9.75, 4.27, 17.705], [4.513, 6.941, 22.388], [8.011, 4.416, 22.191], [2.761, 4.46, 24.151], [0.365, 7.883, 19.203], [9.764, 5.829, 22.676], [8.039, 10.065, 20.0], [3.609, 7.9, 19.749], [4.774, 4.786, 16.358], [4.835, 9.318, 20.126], [8.263, 3.857, 20.282], [9.763, 4.458, 24.148], [4.917, 10.324, 18.248], [0.656, 4.43, 19.208], [6.264, 9.71, 24.148], [3.061, 6.516, 18.398], [8.896, 2.458, 17.382], [4.514, 3.164, 23.776], [3.362, 2.36, 15.041], [2.756, 0.938, 17.609], [0.179, 4.076, 12.458], [3.445, 0.568, 20.0], [2.227, 6.62, 14.097], [3.096, 3.344, 17.023], [7.66, 3.216, 13.659], [1.858, 6.744, 12.559], [6.406, 6.823, 14.162], [3.935, 1.007, 18.581], [2.127, 9.276, 16.446], [10.54, 6.055, 16.246], [8.234, 0.156, 15.534], [1.826, 3.221, 13.527], [4.641, 2.336, 18.403], [1.116, 9.676, 18.938], [1.356, 7.475, 17.526], [9.286, 9.612, 15.153], [1.723, 4.964, 17.478], [8.383, 3.738, 14.972], [7.391, 3.51, 16.15], [9.855, 9.936, 13.758], [6.798, 5.338, 19.968], [10.358, 9.421, 16.168]]}, "notes_on_the_results": {"known_limit": "The melt's height was fixed by an assumed volume for each oxide, mostly near its crystal's, so the added thickness largely repeats that input, and says little about which volumes suit a glass. Also, the blank's own HfO₂ opens about two Si–O–Si bridges a cell, and leaves about four more oxygens on one Si, so a gain in bridges against the blank needn't mean that a layer makes any. "}, "run_times": ["melt and quench of 2 cells with the learned potential PET-MAD, 64 runs (168 atoms): 2,067 to 4,628 s each on 4 vCPUs (AMD EPYC, Intel Xeon).", "r²SCAN relaxation, 128 runs (168 atoms): 126 to 1,154 s each on 16 vCPUs (AMD EPYC, Intel Xeon).", "HSE06 single point, 4 runs (168 atoms): 426 to 1,003 s each on 16 vCPUs (AMD EPYC, Intel Xeon)."]}